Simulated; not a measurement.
{"formula": "CsLaP4O12", "space_group": "P2_1", "property": "relaxed structure and ground state", "method": {"name": "revPBE+D3", "program": "dft", "in_general": "The crystal is relaxed with density functional theory in a plane-wave PAW code, using revPBE+D3, with spin. That is revPBE, a GGA functional, with the D3(BJ) correction for dispersion forces. DFT starts from a learned potential's guess (PET-MAD or PET-OMat) where that lies near the starting structure, and from the starting structure too where the guess goes far. A few collinear magnetic orders are tried wherever a moment survives, and the relaxation keeps the starting symmetry unless such an order lowers it. All this is at 0 K, for perfectly ordered crystals, without zero-point energy, spin–orbit coupling or a Hubbard U."}, "structure": {"cell": {"a": 7.286, "b": 9.351, "c": 8.903, "beta": 99.51}, "sites": [["Cs", "2a", 0.1679, -0.0004, 0.1742], ["La", "2a", 0.2973, 0.8375, 0.6949], ["P", "2a", 0.1473, 0.4646, 0.5441], ["P", "2a", 0.1941, 0.4098, 0.2274], ["P", "2a", 0.4166, 0.6091, 0.0689], ["P", "2a", 0.4379, 0.2322, 0.6289], ["O", "2a", 0.0071, 0.8678, 0.817], ["O", "2a", 0.0329, 0.8839, 0.489], ["O", "2a", 0.1501, 0.6028, 0.6293], ["O", "2a", 0.2293, 0.4958, 0.3887], ["O", "2a", 0.2259, 0.5379, 0.1113], ["O", "2a", 0.2981, 0.3632, 0.6473], ["O", "2a", 0.343, 0.2979, 0.2321], ["O", "2a", 0.3376, 0.0932, 0.5931], ["O", "2a", 0.3583, 0.6786, 0.9181], ["O", "2a", 0.4231, 0.7835, 0.466], ["O", "2a", 0.4251, 0.0038, 0.9103], ["O", "2a", 0.4549, 0.7359, 0.1945]], "relaxed_in": "revPBE+D3", "starting_structure": "a measured one from the Crystallography Open Database", "before_relaxation": {"space_group": "P2_1", "cell": {"a": 7.218, "b": 9.254, "c": 8.864, "beta": 99.38}, "sites": [["Cs", "2a", 0.174, 0, 0.1749], ["La", "2a", 0.2978, 0.8346, 0.6973], ["P", "2a", 0.1474, 0.459, 0.544], ["P", "2a", 0.1946, 0.411, 0.2282], ["P", "2a", 0.4168, 0.6121, 0.0731], ["P", "2a", 0.4393, 0.2267, 0.6251], ["O", "2a", 0.005, 0.8675, 0.8175], ["O", "2a", 0.0374, 0.8892, 0.489], ["O", "2a", 0.1624, 0.5924, 0.6349], ["O", "2a", 0.2231, 0.4913, 0.3886], ["O", "2a", 0.2305, 0.54, 0.117], ["O", "2a", 0.2875, 0.3465, 0.6333], ["O", "2a", 0.3433, 0.3007, 0.2329], ["O", "2a", 0.3521, 0.0841, 0.5941], ["O", "2a", 0.3567, 0.6851, 0.9257], ["O", "2a", 0.423, 0.7828, 0.4651], ["O", "2a", 0.4263, 0.0062, 0.9106], ["O", "2a", 0.4607, 0.7361, 0.1993]]}}, "values": {"volume_Å3_per_atom": 16.62, "density_g_per_cm3": 3.26, "formation_energy_eV_per_atom": -2.38, "band_gap_eV": 5.2, "least_direct_gap_eV": 5.2, "magnetic_order": "none"}, "measured": ["Measured at an unlisted temperature: a = 7.218 Å, b = 9.254 Å, c = 8.864 Å and β = 99.38° (Sun et al., Acta Crystallographica E, 2004; COD 2203259). The relaxed volume is 2.4% larger. In the measured cell, the relaxed fractional coordinates put every atom within 0.20 Å of its measured place."], "notes_on_the_results": {"notes": ["Relaxed CsLaP₄O₁₂: space group P2_1, 36 atoms in the primitive cell, 16.62 Å³ per atom, 3.26 g/cm³", "Neighbours: Cs has 10 O at 3.08 to 3.83 Å [4 more O at 4.04 to 4.15 Å]. La has 8 O at 2.42 to 2.62 Å. P1, P2, P3 and P4 have 4 O at 1.49 to 1.64 Å. O1 has 1 P at 1.51 Å, 1 La at 2.55 Å and 2 Cs at 3.43 and 3.68 Å. O2, O3, O7 and O11 have 1 P at 1.50 Å, 1 La at 2.47 to 2.62 Å and 1 Cs at 3.08 to 3.30 Å. O4 and O6 have 2 P at 1.62 to 1.63 Å (130 to 140° apart). O5 and O12 have 2 P at 1.62 to 1.64 Å (130 to 131° apart) and 1 Cs at 3.22 to 3.52 Å. O8 and O10 have 1 P at 1.50 Å, 1 La at 2.42 to 2.59 Å and 1 Cs at 3.56 to 3.83 Å. O9 has 1 P at 1.49 Å and 1 La at 2.46 Å. The shortest Cs–P distance is 3.68 Å.", "Formation energy: −2.380 eV per atom, from bcc Cs (space group Im-3m), double hcp La (space group P6_3/mmc), black P (space group Cmce; measured enthalpies usually start from red P or else from white P, which lies higher) and O₂ molecules.", "Magnetism: no moments survive from a start with parallel spins.", "Band gap (revPBE+D3): 5.20 eV, direct, at the zone-boundary point k = (0.5, 0, −0.5). The conduction bands are as low at the zone-boundary point k = (0, 0, 0.5), to within 0.01 eV. Here k is in the reciprocal axes of the conventional cell."]}, "run_times": {"this_calculation": ["The learned potential PET-MAD, first guess at the structure, which DFT may not use (36 atoms): 20 s on 4 vCPUs (AMD EPYC).", "revPBE+D3 single point (36 atoms, 16 k-points, spin-polarised): 53 s on 4 vCPUs (AMD EPYC).", "revPBE+D3 single point (36 atoms, 60 k-points): 34 s on 16 vCPUs (Intel Xeon).", "revPBE+D3 relaxation (36 atoms, 16 k-points, 8 steps): 25 s on 16 vCPUs (Intel Xeon).", "revPBE+D3 single point with band energies, 2 runs (36 atoms, 16 k-points): 19 s (bands at 32 k-points) and 28 s (bands at 69 k-points) on 16 vCPUs (AMD EPYC).", "s-dftd3, D3 dispersion energies at several volumes (36 atoms): 2 s on 4 vCPUs (Intel Xeon).", "Together these used 33 vCPU-minutes."]}}